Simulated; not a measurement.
{"formula": "TlCl", "space_group": "Pm-3m", "property": "relaxed structure and ground state", "method": {"name": "rVV10", "program": "VASP 6.6.1", "in_general": "The crystal is relaxed with density functional theory in VASP, a plane-wave PAW code, using rVV10, a nonlocal van der Waals functional, with spin. DFT starts from a learned potential's guess (PET-MAD or PET-OMat) where that lies near the starting structure, and from the starting structure too where the guess goes far. A few collinear magnetic orders are tried wherever a moment survives, and the relaxation keeps the starting symmetry unless such an order lowers it. All this is at 0 K, for perfectly ordered crystals, without zero-point energy, spin–orbit coupling or a Hubbard U. VASP gives the energies, forces and stresses, and our own optimiser moves the atoms and the cell, with the stress corrected for the finite cutoff.", "caveats": ["Spin–orbit coupling, which is left out, may narrow this gap. In our tests on 202 insulators with thallium, pooled over methods from PBE and r²SCAN to hybrids and G₀W₀, it took 0.15 eV off the gap in the median, and up to 1.0."]}, "values": {"volume_Å3_per_atom": 28.37, "density_g_per_cm3": 7.02, "formation_energy_eV_per_atom": -1.158, "band_gap_eV": 1.95, "least_direct_gap_eV": 1.95, "magnetic_order": "none"}, "structure": {"cell": {"a": 3.842}, "sites": [["Tl", "1a", 0, 0, 0], ["Cl", "1b", 0.5, 0.5, 0.5]], "relaxed_in": "rVV10", "starting_structure": "a measured one from the Crystallography Open Database", "before_relaxation": {"space_group": "Pm-3m", "cell": {"a": 3.834}, "sites": [["Tl", "1a", 0, 0, 0], ["Cl", "1b", 0.5, 0.5, 0.5]]}}, "measured": ["Measured at an unlisted temperature: a = 3.834 Å (Wyckoff, Crystal Structures, volume 1, 1963; COD 9008794). That cell is probably in the old kX units, and so may be 0.2% too short. The relaxed volume is 0.6% larger."], "notes_on_the_results": {"notes": ["Relaxed TlCl: space group Pm-3m, 2 atoms in the primitive cell, 28.37 Å³ per atom, 7.02 g/cm³", "Neighbours: Tl has 8 Cl at 3.33 Å [TlCl₈ cube]. Cl has 8 Tl at 3.33 Å. The shortest Tl–Tl distance is 3.84 Å.", "Formation energy: −1.158 eV per atom, from hcp Tl (space group P6_3/mmc) and Cl₂ molecules.", "Magnetism: no moments survive from a start with parallel spins.", "Band gap (rVV10): 1.95 eV, direct, at X. Spin–orbit coupling, which is left out, may narrow this gap. In our tests on 202 insulators with thallium, pooled over methods from PBE and r²SCAN to hybrids and G₀W₀, it took 0.15 eV off the gap in the median, and up to 1.0."]}, "run_times": {"this_calculation": ["The learned potential PET-MAD, first guess at the structure, which DFT may not use (2 atoms): 14 s on 4 vCPUs (AMD EPYC).", "VASP, rVV10 single point (2 atoms, 5×5×5 k-mesh, spin-polarised, light settings): 12 s on 16 vCPUs (Intel Xeon).", "The learned potential PET-OMat, finite-difference Hessian to precondition DFT's relaxation, 2 runs (2 atoms): 8 s each on 4 vCPUs (AMD EPYC).", "VASP, rVV10 relaxation, 2 runs (2 atoms): 33 s (500 k-points, 3 steps) and 35 s (5×5×5 k-mesh, 4 steps) on 16 vCPUs (AMD EPYC).", "VASP, rVV10 single point with band energies (2 atoms, 256 k-points, bands at 89 k-points): 17 s on 16 vCPUs (AMD EPYC).", "Together these used 28 vCPU-minutes."]}}